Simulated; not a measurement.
{"formula": "Pd3CuZn12", "space_group": "P4/mmm", "property": "relaxed structure and formation energy", "method": {"name": "r²SCAN", "program": "dft", "known_error": "On alloys and other crystals with few anions or none in our tests, it missed measured formation enthalpies by 0.05 eV per atom and volumes by 1.5% on average. Its competing phases and elements may have used any of our builds. Put on one zero, their energies agreed within 0.13 meV per atom in nine of ten, but about one magnetic run in fifty ended in another state."}, "notes": ["A learned potential took the relaxation's first steps, and DFT finished it. No distortion of lower symmetry was looked for, except any that an order of spins or orbitals brings, so the crystal may be unstable against one.", "The hull is built from a list of measured and predicted phases of these elements, in the same method. Most of those were relaxed by a learned potential and then loosely by DFT, which in a few left the potential's cell as it was.", "In our tests the cohesive energies of 22 transition metals missed by 0.4 eV per atom on average, and a compound carries its elements' errors in proportion.", "The states at the Fermi level are averaged over about 0.1 eV.", "A label such as Pd1 counts that element's sites, in the structure's order.", "The formation energy is relative to fcc Pd (ferromagnetic in r²SCAN, unlike the real metal; the moments lower that metal by about 10 meV per Pd atom), fcc Cu and hcp Zn.", "Our list of phases has no other structure of this formula, so none was compared."], "values": {"formation_energy_eV_per_atom": -0.282, "energy_above_hull_meV_per_atom": 27, "cohesive_energy_eV_per_atom": 2.4, "band_gap_eV": 0.0, "states_at_fermi_level_per_eV_per_atom": 0.27, "unenhanced_sommerfeld_coefficient_mJ_per_K2_per_mol_of_atoms": 0.64, "density_g_per_cm3": 8.85, "volume_Å3_per_atom": 13.68, "magnetic_order": "none", "dimensions_of_bonding": 3, "is_polar": false, "nearest_neighbours_Å": {"Cu–Zn": 2.64, "Zn–Zn": 2.64, "Pd–Zn": 2.68}, "neighbours": {"Pd1 and Pd2": "12 Zn at 2.68 to 2.71 Å [cuboctahedron]", "Cu": "12 Zn (8 at 2.64 and 4 at 2.68 Å) [cuboctahedron]", "Zn1, Zn3 and Zn4": "4 Pd at 2.68 to 2.71 Å and 8 Zn at 2.68 to 2.72 Å [cuboctahedron]", "Zn2": "8 Zn at 2.64 Å and 4 Cu at 2.68 Å [cuboctahedron]", "Zn5": "2 Cu at 2.64 Å, 8 Zn (2 at 2.64, 4 at 2.68 and 2 at 2.72 Å) and 2 Pd at 2.70 Å [cuboctahedron]"}, "shortest_distances_of_other_pairs_Å": {"Pd–Cu": 3.75, "Pd–Pd": 3.79, "Cu–Cu": 3.79}, "lowest_mixture_of_other_formulas": [{"formula": "PdZn3", "space_group": "I4/mmm", "share_of_atoms": 0.61, "formation_energy_eV_per_atom": -0.376, "structure_is_from": "the Materials Project"}, {"formula": "Pd2Zn11", "space_group": "I-43m", "share_of_atoms": 0.228, "formation_energy_eV_per_atom": -0.261, "structure_is_by_analogy": true}, {"formula": "Cu5Zn8", "space_group": "I-43m", "share_of_atoms": 0.163, "formation_energy_eV_per_atom": -0.126, "structure_is_from": "the Materials Project"}], "energy_above_that_mixture_meV_per_atom": 27}, "structure": {"cell": {"a": 3.792, "c": 15.227}, "sites": [["Pd", "1a", 0, 0, 0], ["Pd", "2g", 0, 0, 0.2534], ["Cu", "1b", 0, 0, 0.5], ["Zn", "1c", 0.5, 0.5, 0], ["Zn", "1d", 0.5, 0.5, 0.5], ["Zn", "2h", 0.5, 0.5, 0.252], ["Zn", "4i", 0, 0.5, 0.1264], ["Zn", "4i", 0, 0.5, 0.3798]], "relaxed_in": "r²SCAN", "before_relaxation": {"source": "a calculated one from the Alexandria database", "space_group": "P4/mmm", "cell": {"a": 3.866, "c": 15.346}, "sites": [["Pd", "1a", 0, 0, 0], ["Pd", "2g", 0, 0, 0.2527], ["Cu", "1b", 0, 0, 0.5], ["Zn", "1c", 0.5, 0.5, 0], ["Zn", "1d", 0.5, 0.5, 0.5], ["Zn", "2h", 0.5, 0.5, 0.2521], ["Zn", "4i", 0, 0.5, 0.126], ["Zn", "4i", 0, 0.5, 0.3793]]}}, "notes_on_the_results": {"notes": ["The relaxed crystal is itself among the listed phases, one from Alexandria.", "No lower state came from starting with parallel spins."]}, "run_times": {"relaxation_and_ground_state": ["The learned potential PET-MAD, first guess at the structure, which DFT may not use (16 atoms): 10 s on 4 vCPUs (Intel Xeon).", "r²SCAN single point, 4 runs (16 atoms): from 15 s (36 k-points, spin-polarised) to 24 s (196 k-points, spin-polarised, light settings) on 4 vCPUs (AMD EPYC), summing to 74 s.", "r²SCAN single point (16 atoms, 972 k-points): 17 s on 16 vCPUs (AMD EPYC).", "r²SCAN relaxation, 2 runs (16 atoms): 11 s (196 k-points, 5 steps) and 29 s (972 k-points, 6 steps) on 16 vCPUs (AMD EPYC).", "r²SCAN single point with band energies (16 atoms, 256 k-points, bands at 111 k-points): 18 s on 16 vCPUs (AMD EPYC).", "Together these used 26 vCPU-minutes."]}}